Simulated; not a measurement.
{"step": "CHNH* → CH* + NH*", "face": "C54-TiSi₂(131)", "about": "Part of a network of reactions for the thermal atomic layer deposition of TiSi2 on itself. The slab was cut from the crystal at rev-vdW-DF2's lattice (a = 4.805, b = 8.267, c = 8.541 Å), and is 7.5 Å thick, with its lowest 50% of atoms held and Si and Ti outermost. In rev-vdW-DF2 its surface energy is 10% above that of the lowest face that was tried, (111), at chemical potentials midway between those of the film's equilibria with its two neighbouring solids. In rev-vdW-DF2's tests of this slab with Cl, CO and an adatom, a finer k-mesh than the energies' moved an energy of adsorption by up to 0.01 eV (0.8%), a wider cell (where the site was the same) by 0.008 eV (0.5%), and more held layers by 0.01 eV (0.7%), where the percentages are of those energies' mean size. By rev-vdW-DF2's static energies this ending would take up more Si even at the film's Si-poor limit, so a lone fragment here binds to a face that would probably be partly covered. The film is taken to be this form of the crystal, though it may grow in another, or be amorphous.", "method": "Plane-wave PAW DFT in our DFT code. rev-vdW-DF2 made the structures and vibrations, from starts that learned potentials proposed, and r²SCAN+rVV10, optB88-vdW and RPBE are single points on those structures. optB88-vdW is close kin to rev-vdW-DF2, so their agreement shows little, and RPBE has no dispersion, so it binds large fragments too weakly. A star marks what is adsorbed. Each fragment is alone in its cell on a clean face, where a film that grows is crowded and rough. Energies are electronic, with no zero-point energy unless they say so. The slab is Ti24Si48, with its lowest 36 atoms held, in a cell of 1.11 nm² by 22.5 Å, with a dipole correction. Its k-mesh is 2×2 shifted for structures and 3×3 shifted for energies, which are extrapolated from a Gaussian smearing of 0.2 eV. Each energy had a search for lower electronic states. rev-vdW-DF2's also tested for a magnet, and the other methods have spin only where it found one. Wavenumbers are with the slab held still, so by the reduced mass the stretch of a bond to one of its atoms is too low, by up to about half where that atom is much the lighter. Reactants and products are each at their lowest found, and apart, from runs that aren't among those timed here. Atoms count as bonded within 1.22 times the sum of their covalent radii plus 0.1 Å, and hollows of different stacking aren't told apart.", "search": "The learned potential PET-MAD began 18 scans and 40 guesses with the bonds half made, and refined the lowest, which it also tried at 24 other places. Another learned potential climbed from 32 copies of the lowest tops. DFT tried 4 of the lowest paths, and a lower one may exist. Moves between sites and conformers are taken to be faster than the step. One calculator jumped between all these structures, which is the likely cause of any warning on its trajectory's energy.", "known_errors": ["Against 15 barriers of small molecules on Ru, Rh, Ir and NiAl, derived from measurements (three are those of functionals that match molecular beams, one of them RPBE), the mean absolute error was 0.41 eV (46% of the mean size) in rev-vdW-DF2, 0.50 (55%) in r²SCAN+rVV10, 0.35 (39%) in optB88-vdW and 0.16 (18%) in RPBE. On average rev-vdW-DF2 put the 7 from the gas 0.56 eV (77%) too low, the 5 splittings on the surface 0.29 eV (31%) too low and the 3 recombinations 0.28 eV (22%) too high. In rev-vdW-DF2, 29 differences between them of over 0.2 eV (0.87 on average) were 58% off, and 86% had the right sign. So rev-vdW-DF2 missed our pass mark (0.2 eV and 25%, with differences under 50% off and 85% right in sign). RPBE met it. Trends between faces are barely tested. No measured case had a halogen, a precursor or a large ligand, or was on Mo or a silicide.", "A random 162 steps were searched again on PET-MAD alone, about three times as hard and from another seed. In rev-vdW-DF2 its top was over 0.1 eV lower (about 14% of a typical barrier) in 24, and that much higher in 11. Only 10 of the lower ones were converged saddles that lead to the products, and those were at most 0.5 eV lower.", "As a test of the program alone, VASP made r²SCAN+rVV10 single points on the same structures for 1099 steps of smaller fragments without spin. Its barriers differed from our DFT code's by a mean 0.004 eV (0.6% of their mean size), and by at most 0.03."], "outcome": "The top is a saddle that was converged on DFT's forces, with a negative curvature along its mode. DFT relaxations from its two sides gave the structures before and after it. Those could stop at 0.05 eV/Å, so either may be a shelf and no true minimum.", "top_above_the_reactants_eV": {"rev-vdW-DF2": 1.16, "r²SCAN+rVV10": 1.26, "optB88-vdW": 1.12, "RPBE": 1.28, "range": "0.16 eV, 13% of their mean size (0.14 eV without RPBE)"}, "reaction_energy_eV": {"rev-vdW-DF2": -1.01, "r²SCAN+rVV10": -1.21, "optB88-vdW": -1.12, "RPBE": -0.93, "range": "0.28 eV, 26% of their mean size (0.20 eV without RPBE)", "signs": "agree"}, "rates": {"about": "By transition-state theory, at kT/h over the highest in free energy of the top and the two sides, with no tunnelling, diffusion or count of equivalent paths. Where two fragments meet, a constant is per site, and is to be multiplied by both coverages. The adsorbate's atoms vibrate harmonically on a rigid slab, with imaginary modes and those under 50 cm⁻¹ raised to that, which understates the entropy of what is loosely bound.", "°C": [200, 300, 400], "forward": {"rev-vdW-DF2_zero_point_change_to_the_top_eV": -0.13, "rev-vdW-DF2_prefactor_over_the_top_at_300_°C_per_s": "1.5e+13", "log10_rate_constant_per_s": {"rev-vdW-DF2": [2.1, 4.1, 5.6], "r²SCAN+rVV10": [1.0, 3.2, 4.8], "optB88-vdW": [2.5, 4.5, 5.9], "RPBE": [0.9, 3.1, 4.7], "range": [1.6, 1.4, 1.2], "range_without_RPBE": [1.5, 1.3, 1.1]}}, "backward": {"rev-vdW-DF2_zero_point_change_to_the_top_eV": -0.05, "rev-vdW-DF2_prefactor_over_the_top_at_300_°C_per_s": "1.0e+13", "log10_rate_constant_per_s": {"rev-vdW-DF2": [-9.6, -5.6, -2.8], "r²SCAN+rVV10": [-12.9, -8.3, -5.1], "optB88-vdW": [-10.4, -6.3, -3.4], "RPBE": [-10.0, -6.0, -3.1], "range": [3.3, 2.7, 2.3], "range_without_RPBE": [3.3, 2.7, 2.3]}}}, "in_rev-vdW-DF2": {"apart": {"CHNH*": "C to 1 Si and 1 Ti; N to 1 Si and 1 Ti", "CH*": "C to 2 Si and 2 Ti", "NH*": "N to 1 Si and 2 Ti"}, "along_the_path": {"before": {"eV_against_the_top_on_the_structures_mesh": -0.8, "parting_C1–N3_Å": 1.49, "bonded": "C to 2 Si and 1 Ti; N to 1 Si and 1 Ti"}, "top": {"eV_against_the_top_on_the_structures_mesh": 0.0, "parting_C1–N3_Å": 2.12, "bonded": "C to 2 Si and 1 Ti; N to 1 Si and 1 Ti"}, "after": {"eV_against_the_top_on_the_structures_mesh": -0.86, "parting_C1–N3_Å": 3.38, "bonded": "C to 2 Si and 1 Ti; N to 2 Si and 1 Ti"}}, "at_the_top": {"bonds_to_the_slab_Å": {"C1–Si(s)": [1.86, 2.37], "C1–Ti(s)": [2.08], "N3–Si(s)": [1.82], "N3–Ti(s)": [2.02]}, "own_bonds_Å": {"C1–H2": 1.1, "N3–H4": 1.03}, "bader_charge_e": -2.21, "bader_charges_e": {"C1": -1.19, "H2": 0.06, "N3": -1.45, "H4": 0.37}, "work_function_eV": {"clean": 4.38, "with_it": 4.22}, "d_band_centre_of_the_bonded_atoms_when_clean_eV": 0.95, "largest_move_of_a_slab_atom_Å": 0.15, "wavenumbers_cm-1": "424i 211 334 442 506 537 679 693 786 791 2985 3355", "structure_Å": "C1 0.00 0.00 0.93; H2 0.08 -0.10 2.02; N3 -1.69 -1.29 0.92; H4 -2.01 -1.04 1.86; Si(s) 0.34 -1.75 -0.64; Si(s) -0.79 1.43 0.03; Ti(s) 1.80 0.18 -0.11; Si(s) -2.58 -0.58 -0.50; Ti(s) -1.84 -3.03 -0.09"}}, "run_times": ["a search for a fragment's poses with the learned potential PET-MAD (76 atoms): 193 s on 16 vCPUs (Intel Xeon).", "a search for a step's saddles with the learned potential PET-MAD (76 atoms): 521 s on 16 vCPUs (AMD EPYC).", "rev-vdW-DF2 search for a saddle and its ends in our DFT code, with the learned potential PET-MAD choosing the steps, 2 runs (76 atoms): 555 to 969 s each on 16 vCPUs (Intel Xeon).", "rev-vdW-DF2 relaxation of a slab in our DFT code (72 atoms): 31 s on 16 vCPUs (AMD EPYC).", "rev-vdW-DF2 single point on a slab in our DFT code, with a search for lower electronic states, 3 runs (72 to 76 atoms): 17 to 298 s each on 16 vCPUs (AMD EPYC, Intel Xeon).", "r²SCAN+rVV10 single point on a slab in our DFT code, with a search for lower electronic states, 2 runs (72 to 76 atoms): 97 to 120 s each on 16 vCPUs (AMD EPYC, Intel Xeon).", "optB88-vdW single point on a slab in our DFT code, with a search for lower electronic states, 2 runs (72 to 76 atoms): 41 to 42 s each on 16 vCPUs (AMD EPYC, Intel Xeon).", "RPBE single point on a slab in our DFT code, with a search for lower electronic states, 2 runs (72 to 76 atoms): 38 to 40 s each on 16 vCPUs (AMD EPYC, Intel Xeon).", "searches for saddles and their ends with a learned potential, and not DFT (76 atoms): 18 s on one shared H100.", "rev-vdW-DF2 force constants of an adsorbate by finite differences in our DFT code (76 atoms): 199 s on 16 vCPUs (AMD EPYC)."]}